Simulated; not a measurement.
{"formula": "NbFeSb", "space_group": "F-43m", "property": "the elastic constants, and the bulk, shear and Young's moduli, in a hybrid", "method": {"name": "small strains in a hybrid, starting from the crystal as relaxed in r²SCANh", "program": "dft", "run_in": "r²SCANh", "as_run": ["The DFT code strained the relaxed crystal in r²SCANh. Its stresses are corrected for a coarse k-mesh by runs of r²SCAN."], "in_general": "The crystal is strained slightly along each independent direction, in the hybrid that relaxed it and its own magnetic order. Each cell's atoms are relaxed on a coarse k-mesh, and r²SCAN's change of stress on a fine one corrects for that, except in a magnetic or correlated insulator, or where a strain nearly closes r²SCAN's gap. The moduli are Hill's means at 0 K. The DFT code relaxes the crystal and each strained cell's atoms, and gives the stresses. Our own scripts combine them and fit the constants."}, "notes": ["The DFT code strained the relaxed crystal in r²SCANh. Its stresses are corrected for a coarse k-mesh by runs of r²SCAN."], "values": {"bulk_modulus_in_GPa": 188, "shear_modulus_in_GPa": 94, "Young's_modulus_in_GPa": 241}, "structure": {"cell": {"a": 5.899}, "sites": [["Nb", "4a", 0, 0, 0], ["Fe", "4c", 0.25, 0.25, 0.25], ["Sb", "4b", 0.5, 0.5, 0.5]], "relaxed_in": "r²SCANh", "starting_structure": "a calculated one from the Materials Project"}, "notes_on_the_results": {"notes": ["Elastic constants in GPa (atoms relaxed under strains of about 1%): C₁₁ = 363, C₁₂ = 101, C₄₄ = 74.4.", "A polycrystal, by Hill's mean: bulk modulus 188 GPa, shear modulus 93.5 GPa, Young's modulus 241 GPa, Poisson's ratio 0.29.", "Held at r²SCANh's lattice and not its own, and with its atoms relaxed, r²SCAN gives a bulk modulus of 190 GPa and a shear modulus of 92.4 GPa."]}, "run_times": {"this_calculation": ["r²SCAN relaxation in a fixed cell for the elastic constants, 3 runs (3 atoms, 1,024 k-points): from 5 s (1 step) to 14 s (3 steps) on 4 vCPUs (AMD EPYC), summing to 33 s.", "r²SCANh relaxation in a fixed cell for the elastic constants, 2 runs (3 atoms, 6×6×6 k-mesh, 2 steps): 9 to 13 s each on 16 vCPUs.", "r²SCAN single point for the elastic constants, 4 runs (3 atoms): from 6 s (6×6×6 k-mesh) to 10 s (1,024 k-points) on 4 vCPUs (AMD EPYC), summing to 32 s.", "Together these used 10 vCPU-minutes."]}}